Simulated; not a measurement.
{"formula": "AuGeAs", "space_group": "C2", "property": "point defect", "of": {"defect": "N on As's site"}, "method": {"name": "r²SCAN supercell at one k-point, searched from several starting structures in PBEsol, corrected for its size, and set against HSE06's band edges", "program": "VASP 6.6.1, with our DFT code for the band edges and the permittivity, and pydefect 0.10.1 for the correction"}, "notes": ["Charges from +2 to −2 were calculated, in a supercell of 48 atoms whose images lie 9.8 Å apart. There, at one mean-value k-point, away from Γ, VASP relaxed 16 defect structures with PBEsol, and then, with r²SCAN, the best at each charge that the defect held. A relaxation stops, often at its first step in the second functional, once it is predicted to gain under 4 meV more in the first or 8 meV in the second, and that gain is counted. One that runs out of steps may have up to 50 meV left. The size correction (after Kumagai and Oba) uses a static permittivity of 16 to 35 by axis.", "N₂ is taken as no richer than at 1000 K and 1 bar, and all else is at 0 K.", "An electron that might trap itself beside it wasn't sought. Only the nearest neighbours are listed, so longer bonds may be left out."], "caution": "Some of these results are doubtful; see the notes after them.", "values": {"host_band_gap_eV": 0.45, "stable_charges": [0], "transition_levels": [], "formation_energy_with_fermi_level_at_valence_band_top_eV": {"0": 2.93}, "formation_energy_with_fermi_level_in_mid_gap_eV": 2.93, "growth_for_these_energies": {"favours_the_defect": "most", "chemical_potentials_from_elements_at_0_K_eV": {"N": -1.03, "As": -0.28}, "in_equilibrium_with": ["elemental Au", "elemental Ge", "N₂ gas at 1000 K and 1 bar"]}}, "structure": {"cell": {"a": 7.51, "b": 6.267, "c": 6.338, "beta": 118.85}, "sites": [["Au", "4c", 0.2486, 0, 0.2468], ["Ge", "4c", 0.1858, 0.3693, 0.0791], ["As", "4c", 0.1853, 0.1255, 0.5851]], "relaxed_in": "r²SCAN", "starting_structure": "a calculated one from the Materials Project"}, "ground_state": {"method": "r²SCAN", "program": "our DFT code", "energy_above_hull_meV_per_atom": 36, "magnetic_order": "none"}, "notes_on_the_results": {"notes": ["Aligned by the mean electrostatic potential, HSE06's valence-band top lies 0.10 eV below r²SCAN's, and its conduction-band bottom 0.10 eV above r²SCAN's, whose gap is 0.26 eV with the supercell's settings. These values leave out spin–orbit coupling, which hardly changes the ground state's gap. Unless it is said below, a deep level stays put while those edges move, so its depth changes by that edge's shift.", "The defect is neutral at every Fermi level, with no level in the gap.", "At a charge of 0, it has 1 As at 1.94 Å, 1 Ge at 2.00 Å and 2 Au at 2.44 Å, where As had 1 As at 2.45 Å, 1 Ge at 2.46 Å and 2 Au at 2.53 Å.", "With the Fermi level at the valence-band top, the formation energy is 5.35 eV at a charge of −2. By these runs that charge is never stable, and in a larger cell the defect may not keep it.", "The remaining notes are on the crystal's structure and ground state.", "The crystal lies 36 meV per atom above another structure of this formula, one from our own calculations in space group Cc.", "In r²SCAN, a gap as narrow as this crystal's is often half the real one, or less."], "on_the_method": {"known_error": "This sort of defect wasn't checked systematically, but donors' levels deeper than 0.1 eV were 0.4 eV from measured ones on average, and anion vacancies' 0.6 eV; formation energies were 0.5 eV off for Schottky and Frenkel pairs, nearly all in halides, and a like calculation of neutral oxygen vacancies was 0.8 eV off."}}, "run_times": {"this_property": ["Our DFT code, r²SCAN single point (6 atoms, 75 k-points): 8 s on 4 vCPUs (AMD EPYC).", "Our DFT code, HSE06 single point with band energies, 4 runs (6 atoms, 147 k-points): from 3.0 min (bands at 9 k-points) to 5.5 min (bands at 17 k-points) on 16 vCPUs (AMD EPYC), summing to 18 min.", "Our DFT code, r²SCAN single point with band energies (6 atoms, 144 k-points, bands at 4 k-points): 12 s on 4 vCPUs (AMD EPYC).", "Our DFT code, r²SCAN DFPT Γ-point phonons, permittivity and Born charges with their ground state (6 atoms, 300 k-points, 1,690-point k-mesh for the density and further k-points of its own for the field's response): 3.8 min on 16 vCPUs (AMD EPYC).", "pydefect, finite-size charge corrections, 14 runs: 2 to 4 s each on 4 vCPUs, summing to 39 s.", "Its runs, timed or not, include those on the perfect crystal, and any on an element, but not those behind its hull of competing phases."]}}